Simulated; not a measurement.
{"formula": "In3AlO6", "space_group": "R-3", "property": "Seebeck coefficient against doping and temperature", "of": {"carriers": "electrons"}, "method": {"name": "Boltzmann equation at a constant relaxation time, on r²SCAN's bands with spin–orbit coupling", "program": "The DFT code and BoltzTraP2 26.3.1"}, "notes": ["BoltzTraP2 interpolated the bands from 213 k-points that symmetry leaves distinct, and misses further points near the edges by about 2 meV.", "Each mass is that of one parabolic band with as many electrons and the same conductivity or Seebeck coefficient.", "The values without an axis are for grains of all orientations side by side.", "While one sign of carrier conducts, the coefficient depends on how the relaxation time changes with energy, and not on its length. The second set of values has scattering in proportion to the density of states, which in doped crystals missed measurements by more, nearly always falling short, and sometimes had the wrong sign.", "The highest power factor is sought among the dopings of 10¹⁷ to 10²¹ per cm³ that give the coefficient the carriers' own sign, and leave the Fermi level within 0.5 eV of the gap.", "Doping only moves the Fermi level in the static crystal's bands, which is crude at 10²¹ per cm³. Phonon drag and polarons are left out, and whether the crystal can be so doped or so heated isn't calculated.", "The remaining notes are on the crystal's structure and ground state.", "The gap of an oxide of Zn, Cd, In or tetravalent Sn in r²SCAN is often half the real one."], "caution": "Some of these results are doubtful; see the notes after them.", "values": {"net_doping_per_cm3": [1e+18, 1e+19, 1e+20, 1e+21], "seebeck_coefficient_microvolt_per_K": {"300 K": [-315, -137, -36, null], "600 K": [-405, -215, -72, null], "900 K": [-459, -266, -103, null]}, "seebeck_coefficient_with_scattering_by_density_of_states_microvolt_per_K": {"300 K": [-265, -99, -19, null], "600 K": [-354, -168, -40, null], "900 K": [-406, -214, -62, null]}, "seebeck_coefficient_by_axis_microvolt_per_K": {"a": {"300 K": [-315, -137, -36, null], "600 K": [-405, -215, -72, null], "900 K": [-459, -266, -103, null]}, "c": {"300 K": [-315, -137, -36, null], "600 K": [-405, -214, -71, null], "900 K": [-459, -265, -103, null]}}, "conductivity_over_relaxation_time_1e18_per_ohm_m_s": {"300 K": [0.11, 1.1, 9.6, null], "600 K": [0.11, 1.0, 9.4, null], "900 K": [0.1, 1.0, 9.2, null]}, "conductivity_over_relaxation_time_by_axis_1e18_per_ohm_m_s": {"a": {"300 K": [0.11, 1.1, 9.7, null], "600 K": [0.11, 1.1, 9.6, null], "900 K": [0.1, 1.0, 9.4, null]}, "c": {"300 K": [0.11, 1.1, 9.3, null], "600 K": [0.1, 1.0, 9.1, null], "900 K": [0.099, 0.98, 8.9, null]}}, "fermi_level_above_the_conduction_band_bottom_eV": {"300 K": [-0.03, 0.06, 0.29, null], "600 K": [-0.11, 0.02, 0.28, null], "900 K": [-0.22, -0.03, 0.27, null]}, "conductivity_mass_in_electron_masses": {"300 K": [0.25, 0.26, 0.29, null], "600 K": [0.27, 0.27, 0.3, null], "900 K": [0.28, 0.28, 0.31, null]}, "seebeck_mass_in_electron_masses": {"300 K": [0.25, 0.25, 0.26, null], "600 K": [0.25, 0.25, 0.27, null], "900 K": [0.26, 0.26, 0.27, null]}, "highest_power_factor_over_relaxation_time_1e10_W_per_m_K2_s": {"300 K": 2.0, "600 K": 5.6, "900 K": 10}, "doping_at_that_power_factor_per_cm3": {"300 K": 1e+19, "600 K": 3e+19, "900 K": 6e+19}, "seebeck_coefficient_at_that_power_factor_microvolt_per_K": {"300 K": -130, "600 K": -135, "900 K": -135}, "gap_of_these_bands_eV": 2.37}, "structure": {"cell": {"a": 8.851, "c": 10.459}, "sites": [["In", "18f", 0.0422, 0.267, 0.2066], ["Al", "3a", 0, 0, 0], ["Al", "3b", 0, 0, 0.5], ["O", "18f", 0.0246, 0.1979, 0.4031], ["O", "18f", 0.0265, 0.1829, 0.8877]], "relaxed_in": "r²SCAN", "starting_structure": "a calculated one from the Alexandria database"}, "ground_state": {"method": "r²SCAN", "program": "dft", "energy_above_hull_meV_per_atom": 25, "magnetic_order": "none"}, "notes_on_the_results": {"notes": ["The bands have a gap of 2.37 eV, against a gap of 2.37 eV without spin–orbit coupling.", "Within 0.3 eV of their bottom, the conduction bands have minima at Γ (one valley).", "A null Seebeck coefficient at one doping is where the Fermi level would lie over 0.5 eV beyond the gap, which wasn't calculated."], "on_the_method": {"known_error": "In our only tests with gaps over 1 eV in r²SCAN, on three oxides and TiCoSb, whose gaps reach 2.2 eV, it fell short of all 14 measured coefficients, typically by a third."}}, "run_times": {"this_property": ["r²SCAN+SOC single point with band energies, 3 runs (20 atoms, 54 k-points): from 15 s (bands at 27 k-points) to 49 s (bands at 191 k-points) on 16 vCPUs (AMD EPYC), summing to 81 s.", "BoltzTraP2, band interpolation and Boltzmann transport (20 atoms, 13 bands, 213 irreducible k-points): 6 s on 4 vCPUs (AMD EPYC).", "BoltzTraP2, band interpolation and search for valleys (20 atoms, 13 bands, 213 irreducible k-points): 3 s on 4 vCPUs (AMD EPYC).", "Together these used 22 vCPU-minutes."]}}